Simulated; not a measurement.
{"formula": "Yb2O2S", "space_group": "P-3m1", "property": "band gap", "method": {"name": "HSE06, without phonons or spin–orbit coupling", "program": "dft", "known_error": "We have no test on such magnets, and in our tests on 44 magnetic insulators of 3d metals HSE06 missed the measured gap by 0.7 eV on average."}, "notes": ["Whether the gap is direct is judged in the zone of the magnetic cell, which is twice as large as the crystal's primitive cell and folds its bands.", "HSE06 with spin–orbit coupling isn't set up here for magnets.", "Spin–orbit coupling, which is left out, splits a partly filled f shell, and may change this gap markedly.", "The remaining notes are on the crystal's structure and ground state.", "r²SCAN binds trivalent Yb too weakly, by about 0.6 eV for each Yb atom beyond its usual error, and divalent YbCl₂ by 0.4, in our tests against measurement. It also puts Yb's filled 4f levels too high, which narrows the gap of a compound of divalent Yb or closes it.", "The ground state's two gaps alone don't show whether spin–orbit coupling has inverted the bands.", "r²SCAN can choose the wrong magnetic order, or give one to a crystal that really has none."], "caution": "The crystal's structure or ground state is in some doubt; see the notes after the results.", "structure": {"cell": {"a": 3.726, "c": 6.475}, "sites": [["Yb", "2d", "1/3", "2/3", 0.2822], ["O", "2d", "1/3", "2/3", 0.6296], ["S", "1a", 0, 0, 0]], "relaxed_in": "r²SCAN", "starting_structure": "a calculated one from the Materials Project"}, "values": {"band_gap_eV": 3.11, "gap_type": "direct", "least_direct_gap_eV": 3.11, "band_gap_with_spin_orbit_eV": null}, "ground_state": {"method": "r²SCAN", "program": "dft", "energy_above_hull_meV_per_atom": 0, "band_gap_eV": 0.07, "band_gap_with_spin_orbit_eV": 0.11, "magnetic_order": "antiferromagnetic", "kind_of_order_is_decided_in_this_method": false}, "notes_on_the_results": {"notes": ["The remaining notes are on the crystal's structure and ground state.", "The magnetic order is undecided, since the lowest states are too close to rank with confidence."]}, "run_times": {"this_property": ["HSE06 single point with band energies (10 atoms, 72 k-points, bands at 2 k-points, spin-polarised): 1.9 min on 16 vCPUs (AMD EPYC)."]}}